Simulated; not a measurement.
{"formula": "YMnPd6", "space_group": "P4/mmm", "property": "Bader charges", "method": {"name": "r²SCAN, with Bader's analysis of the density", "program": "our DFT code", "known_error": "In our tests on over 100 crystals, our DFT code's and VASP's mean charges of an element differed by 0.01 e in the median, and by about 0.3 e at most, in perchlorates, where our DFT code's match a calculation with all the electrons."}, "notes": ["Sites are numbered by element in the order of the structure's list, and are given only where an element's atoms differ by 0.05 e or more.", "A Bader charge is not an oxidation state: in a salt it's usually smaller, and in an alloy it also counts how the atoms share the space.", "Our own script averages the atoms' charges, and gives any maximum of the density on a bond between two like atoms of a non-metal or metalloid to those atoms.", "Electrons between the atoms, as in an electride, count as an atom's unless the density has a maximum there.", "The remaining notes are on the crystal's structure and ground state.", "r²SCAN can give a metal moments that are too large, or that the real one lacks, and can choose the wrong order."], "structure": {"cell": {"a": 4.023, "c": 7.936}, "sites": [["Y", "1a", 0, 0, 0], ["Mn", "1b", 0, 0, 0.5], ["Pd", "1c", 0.5, 0.5, 0], ["Pd", "1d", 0.5, 0.5, 0.5], ["Pd", "4i", 0, 0.5, 0.2636]], "relaxed_in": "r²SCAN", "starting_structure": "a calculated one from the Alexandria database"}, "values": {"mean_charges_e": {"Y": 1.74, "Mn": 0.97, "Pd": -0.45}, "charges_of_unlike_sites_e": {"Pd1": -0.58, "Pd2": -0.3, "Pd3": -0.46}, "mean_basin_volumes_Å3": {"Y": 13.0, "Mn": 11.1, "Pd": 17.4}}, "ground_state": {"method": "r²SCAN", "program": "our DFT code", "energy_above_hull_meV_per_atom": 23, "magnetic_order": "antiferromagnetic"}, "run_times": {"this_property": ["Our DFT code, r²SCAN single point with Bader charges (16 atoms, 324 k-points, spin-polarised): 18 s on 16 vCPUs (AMD EPYC)."]}}